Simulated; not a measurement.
{"formula": "La2NiSn6", "space_group": "Amm2", "property": "Bader charges", "method": {"name": "r²SCAN, with Bader's analysis of the density", "program": "our DFT code", "known_error": "In our tests on over 100 crystals, our DFT code's and VASP's mean charges of an element differed by 0.01 e in the median, and by about 0.3 e at most, in perchlorates, where our DFT code's match a calculation with all the electrons."}, "notes": ["Sites are numbered by element in the order of the structure's list, and are given only where an element's atoms differ by 0.05 e or more.", "A Bader charge is not an oxidation state: in a salt it's usually smaller, and in an alloy it also counts how the atoms share the space.", "Our own script averages the atoms' charges, and gives any maximum of the density on a bond between two like atoms of a non-metal or metalloid to those atoms.", "Electrons between the atoms, as in an electride, count as an atom's unless the density has a maximum there.", "The values leave out spin–orbit coupling."], "values": {"mean_charges_e": {"La": 1.42, "Ni": -0.61, "Sn": -0.37}, "charges_of_unlike_sites_e": {"La1": 1.46, "La2": 1.37, "Sn1": -0.06, "Sn2": -0.25, "Sn3": -0.05, "Sn4": -0.25, "Sn5": -0.79, "Sn6": -0.82}, "mean_basin_volumes_Å3": {"La": 24.0, "Ni": 16.7, "Sn": 29.2}}, "structure": {"cell": {"a": 4.496, "b": 4.467, "c": 23.916}, "sites": [["La", "2a", 0, 0, 0], ["La", "2a", 0, 0, 0.3355], ["Ni", "2b", 0.5, 0, 0.5575], ["Sn", "2a", 0, 0, 0.61], ["Sn", "2a", 0, 0, 0.7297], ["Sn", "2b", 0.5, 0, 0.1099], ["Sn", "2b", 0.5, 0, 0.2302], ["Sn", "2b", 0.5, 0, 0.4532], ["Sn", "2b", 0.5, 0, 0.8767]], "relaxed_in": "r²SCAN", "starting_structure": "a calculated one from the Alexandria database"}, "ground_state": {"method": "r²SCAN", "program": "our DFT code", "energy_above_hull_meV_per_atom": 0, "magnetic_order": "none"}, "run_times": {"this_property": ["Our DFT code, r²SCAN single point with Bader charges (9 atoms, 432 k-points): 80 s on 4 vCPUs (AMD EPYC)."]}}